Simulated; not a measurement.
{"material": "amorphous Ta₅₉Si₃₁Sr₁₀ oxide", "family": "amorphous high-κ oxides", "design": {"base": "Ta", "second": "Sr", "second_percent": 10, "third": "Si", "third_percent": 31, "fourth": null, "fourth_percent": 0, "nitrogen": 0}, "nominal_atomic_percent": {"O": 68.7, "Si": 9.7, "Sr": 3.13, "Ta": 18.47}, "method": "One cell of this glass, which learned potentials quenched from the melt and DFT then relaxed. One cell's values scatter about the glass's. Springs kept the hot anions from pairing. So fast a quench leaves more disorder than a real glass has, and the composition may really crystallise or unmix. VASP then calculated the cells in r²SCAN+rVV10 at one k-point, without spin. A cell counts as relaxed if no force is over 0.15 eV/Å. A learned potential proposes how the ions follow a strain or a field, and directions in which it slides are pinned. That can leave one cell's modulus a fifth too high. The moduli are Voigt's averages, an upper bound. Neighbours are counted within 1.32 times the cation's usual distance to its three nearest anions, and their means are over the cations. The mean bond length averages each kind of bond's median. The formation energy is from the elements' crystals and molecules, whose runs had their own cutoff and k-meshes, with no correction. The electrons' responses are plain r²SCAN's. The spectrum is of independent electrons on a finer mesh, with the empty bands raised by HSE06's shift. Tauc's line is fitted where α is 30,000 to 200,000 per cm, and no gap is given where it ends well below the cells' lowest transitions. The index is at 633 nm, from ε∞ in a finite field, with that spectrum's dispersion.", "check_against_measurements": {"summary": "Against measurements on dense films and bulk glasses of oxides and oxynitrides, this method's mean error, and its root-mean-square error in a change, were: density 1% low and 5% (45 cases); Young's modulus 18% low and 21% (29 cases); index 1% high and 3% (34 cases); dielectric constant κ 3% low and 37% (76 cases); Tauc gap 13% low and 23% (31 cases, and 1 with no value). Over amorphous materials of all sorts, they were 1% high and 2% for 50 bond lengths, and 1% high and 13% for 53 coordination numbers. No formation energy or thermal conductivity was compared.", "properties": {"density": {"bar": "met", "least_change_taken_as_resolved": "12%"}, "Young's modulus": {"bar": "missed, with an error in a change of 21% (23% among films), against a bar of 11% and 64% for predicting no change", "least_change_taken_as_resolved": "26%"}, "refractive index": {"bar": "missed, with an error in a change of 4.1% among films, against a bar of 3.5% and 19% for predicting no change", "least_change_taken_as_resolved": "7%"}, "dielectric constant κ": {"bar": "missed, with an error in a change of 37% (45% among films), against a bar of 15% and 90% for predicting no change", "least_change_taken_as_resolved": "57%"}, "Tauc gap": {"bar": "missed, with an error in a change of 23%, against a bar of 9% and 39% for predicting no change", "least_change_taken_as_resolved": "26%"}, "mean bond length": {"bar": "missed, with an error in a change of 2.7% among films, against a bar of 2% and 22% for predicting no change", "least_change_taken_as_resolved": "4%"}, "mean coordination number": {"bar": "missed, with an error in a change of 13% (15% among films), against a bar of 10% and 69% for predicting no change", "least_change_taken_as_resolved": "17%"}}}, "atoms_in_the_cell": {"O": 66, "Si": 9, "Sr": 3, "Ta": 18}, "density_g_per_cm3": 5.74, "youngs_modulus_gpa": 74.054, "mean_coordination": 5.367, "mean_bond_length_angstrom": 1.99, "formation_energy_ev_per_atom": -3.063, "static_dielectric_constant": 11.571, "refractive_index": 1.858, "tauc_gap_ev": 5.069, "bulk_modulus_gpa": 45.816, "shear_modulus_gpa": 30.088, "electronic_dielectric_constant": 3.342, "hse06_gap_between_levels_at_gamma_ev": 5.051, "failures": [], "structure_from_the_learned_potential": {"cubic_cell_side_angstrom": 11.176, "positions_angstrom": {"O": [[6.808, 7.1, 10.381], [8.898, 5.428, 1.93], [5.02, 2.215, 1.077], [6.757, 1.042, 4.1], [2.387, 4.694, 7.935], [10.09, 10.251, 2.442], [2.994, 11.169, 8.447], [0.011, 7.4, 5.862], [4.691, 1.01, 6.131], [2.758, 10.835, 2.934], [10.67, 8.735, 9.977], [6.443, 10.155, 6.224], [8.496, 0.336, 6.302], [0.704, 6.392, 8.419], [2.407, 4.412, 10.892], [10.16, 1.708, 1.947], [5.995, 3.829, 3.434], [0.246, 4.427, 1.65], [6.947, 2.948, 5.882], [9.396, 3.503, 11.084], [4.293, 7.495, 0.721], [7.862, 4.035, 8.847], [7.9, 0.129, 1.668], [0.739, 4.554, 5.715], [9.885, 8.009, 3.725], [7.206, 2.071, 10.427], [6.404, 5.51, 6.938], [7.819, 2.854, 1.956], [3.773, 6.617, 9.476], [3.265, 10.025, 5.435], [6.408, 6.414, 2.05], [9.118, 4.854, 6.338], [6.044, 9.404, 0.07], [1.042, 6.727, 10.854], [9.404, 6.6, 10.697], [4.168, 2.223, 3.39], [9.928, 11.147, 11.154], [3.298, 8.221, 3.438], [10.534, 11.153, 8.279], [2.143, 2.286, 1.541], [7.788, 7.8, 5.74], [10.812, 7.974, 1.314], [8.235, 8.475, 1.626], [3.712, 5.249, 2.098], [9.612, 3.947, 3.828], [3.945, 4.095, 5.806], [4.737, 3.468, 8.143], [3.771, 9.343, 9.935], [5.249, 0.414, 9.673], [2.246, 4.046, 3.579], [2.546, 2.265, 6.989], [5.721, 8.212, 8.271], [3.179, 0.341, 0.057], [5.34, 0.067, 2.164], [10.039, 9.76, 5.644], [7.078, 4.642, 0.013], [6.742, 1.595, 7.922], [1.11, 0.218, 6.169], [5.808, 8.664, 2.979], [8.741, 8.95, 8.132], [1.042, 9.242, 4.208], [4.871, 6.041, 4.22], [2.788, 6.919, 6.281], [10.349, 2.438, 7.176], [7.806, 10.909, 9.467], [10.408, 1.748, 4.798]], "Si": [[3.385, 3.607, 7.241], [9.735, 8.68, 2.254], [10.9, 8.613, 4.842], [10.765, 7.444, 10.966], [6.734, 0.924, 9.397], [9.529, 0.298, 1.525], [7.937, 3.504, 10.417], [3.8, 10.924, 9.873], [2.613, 9.588, 3.979]], "Sr": [[7.639, 5.578, 4.316], [4.992, 7.904, 5.98], [8.297, 6.525, 8.275]], "Ta": [[2.167, 5.777, 9.657], [10.274, 3.65, 5.602], [1.225, 6.165, 6.633], [10.446, 0.758, 6.339], [3.568, 1.018, 1.818], [6.571, 9.838, 1.727], [6.51, 3.798, 7.489], [2.922, 0.41, 6.651], [4.586, 7.11, 2.464], [4.139, 4.244, 3.935], [9.607, 10.248, 9.518], [2.055, 4.12, 1.666], [6.572, 0.959, 5.942], [8.201, 9.421, 6.427], [7.706, 6.283, 0.715], [5.127, 7.991, 9.969], [9.644, 3.586, 1.889], [6.214, 2.138, 2.541]]}}, "structure_relaxed_by_dft": {"cubic_cell_side_angstrom": 11.179, "positions_angstrom": {"O": [[6.822, 7.091, 10.355], [8.896, 5.434, 1.93], [4.989, 2.237, 1.066], [6.723, 1.039, 4.091], [2.391, 4.695, 7.931], [10.091, 10.26, 2.454], [2.996, 11.159, 8.45], [11.158, 7.387, 5.883], [4.688, 1.017, 6.135], [2.744, 10.828, 2.933], [10.684, 8.744, 9.985], [6.436, 10.165, 6.24], [8.489, 0.336, 6.27], [0.696, 6.388, 8.435], [2.433, 4.398, 10.899], [10.171, 1.715, 1.952], [5.99, 3.813, 3.43], [0.24, 4.43, 1.652], [6.968, 2.952, 5.876], [9.397, 3.502, 11.091], [4.315, 7.484, 0.716], [7.869, 4.036, 8.859], [7.901, 0.144, 1.697], [0.744, 4.554, 5.704], [9.877, 8.015, 3.728], [7.192, 2.077, 10.443], [6.412, 5.518, 6.947], [7.822, 2.859, 1.958], [3.784, 6.613, 9.472], [3.275, 10.019, 5.43], [6.429, 6.44, 2.057], [9.126, 4.86, 6.354], [6.071, 9.396, 0.062], [1.068, 6.727, 10.871], [9.431, 6.602, 10.717], [4.143, 2.219, 3.379], [9.91, 11.146, 11.16], [3.301, 8.221, 3.422], [10.544, 11.168, 8.269], [2.101, 2.276, 1.534], [7.795, 7.806, 5.747], [10.833, 7.982, 1.325], [8.248, 8.484, 1.606], [3.715, 5.257, 2.117], [9.596, 3.944, 3.832], [3.947, 4.095, 5.804], [4.743, 3.467, 8.146], [3.766, 9.345, 9.98], [5.247, 0.411, 9.687], [2.245, 4.031, 3.575], [2.546, 2.259, 7.001], [5.698, 8.253, 8.267], [3.156, 0.359, 0.051], [5.327, 0.084, 2.132], [10.041, 9.762, 5.661], [7.081, 4.657, 0.026], [6.74, 1.604, 7.922], [1.113, 0.207, 6.153], [5.818, 8.689, 2.985], [8.744, 8.946, 8.152], [1.04, 9.219, 4.219], [4.899, 6.044, 4.219], [2.779, 6.936, 6.283], [10.347, 2.436, 7.166], [7.806, 10.915, 9.458], [10.441, 1.75, 4.787]], "Si": [[3.391, 3.604, 7.241], [9.744, 8.688, 2.254], [10.894, 8.603, 4.859], [10.797, 7.454, 10.975], [6.729, 0.929, 9.402], [9.534, 0.305, 1.531], [7.93, 3.511, 10.433], [3.793, 10.93, 9.881], [2.609, 9.581, 3.982]], "Sr": [[7.629, 5.575, 4.308], [4.998, 7.9, 5.989], [8.358, 6.509, 8.258]], "Ta": [[2.178, 5.761, 9.662], [10.282, 3.651, 5.607], [1.224, 6.163, 6.647], [10.454, 0.743, 6.324], [3.541, 1.019, 1.819], [6.579, 9.851, 1.725], [6.518, 3.796, 7.494], [2.925, 0.407, 6.653], [4.605, 7.106, 2.466], [4.14, 4.244, 3.926], [9.614, 10.254, 9.511], [2.048, 4.112, 1.659], [6.571, 0.967, 5.941], [8.193, 9.431, 6.445], [7.725, 6.309, 0.704], [5.127, 7.996, 9.974], [9.644, 3.589, 1.892], [6.205, 2.127, 2.516]]}}, "run_times": ["melt and quench on the learned potential PET-MAD-S 1.6 (with VASP's single points, to correct its pressure), 6 runs (96 to 99 atoms): 4,209 to 9,632 s each on 4 vCPUs (AMD EPYC, Intel Xeon).", "r²SCAN+rVV10 relaxation in VASP, 6 runs (96 to 99 atoms): 446 to 1,590 s each on 16 vCPUs (AMD EPYC).", "r²SCAN response to a field in VASP, 4 runs (96 to 99 atoms): 1,288 to 2,613 s each on 16 vCPUs (AMD EPYC, Intel Xeon).", "r²SCAN response to a field in VASP (again, by damped steps, as the Born charges had missed their sum rule), 2 runs (96 to 99 atoms): 2,169 to 3,886 s each on 16 vCPUs (AMD EPYC, Intel Xeon).", "r²SCAN+rVV10 force constants in VASP, 4 runs (96 to 99 atoms): 541 to 961 s each on 16 vCPUs (AMD EPYC).", "r²SCAN+rVV10 elastic constants in VASP, 6 runs (96 to 99 atoms): 895 to 1,697 s each on 16 vCPUs (AMD EPYC, Intel Xeon).", "HSE06 levels in VASP, 4 runs (96 to 99 atoms): 265 to 303 s each on 16 vCPUs (AMD EPYC, Intel Xeon).", "r²SCAN optical spectrum in VASP, 4 runs (96 to 99 atoms): 664 to 1,062 s each on 16 vCPUs (AMD EPYC)."]}